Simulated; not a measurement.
{"formula": "LaZrSe3", "space_group": "Cmcm", "property": "Bader charges", "method": {"name": "r²SCAN+rVV10, with Bader's analysis of the density", "program": "our DFT code", "known_error": "In our tests on over 100 crystals, our DFT code's and VASP's mean charges of an element differed by 0.01 e in the median, and by about 0.3 e at most, in perchlorates, where our DFT code's match a calculation with all the electrons."}, "notes": ["A Bader charge is not an oxidation state: in a salt it's usually smaller, and in an alloy it also counts how the atoms share the space.", "Our own script averages the atoms' charges, and gives any maximum of the density on a bond between two like atoms of a non-metal or metalloid to those atoms.", "Electrons between the atoms, as in an electride, count as an atom's unless the density has a maximum there."], "structure": {"cell": {"a": 3.969, "b": 12.691, "c": 9.904}, "sites": [["La", "4c", 0, 0.2472, 0.25], ["Zr", "4a", 0, 0, 0], ["Se", "4c", 0, 0.9277, 0.25], ["Se", "8f", 0, 0.3591, 0.558]], "relaxed_in": "r²SCAN+rVV10", "starting_structure": "a calculated one from the Open Quantum Materials Database"}, "values": {"mean_charges_e": {"La": 1.77, "Zr": 1.87, "Se": -1.21}, "mean_basin_volumes_Å3": {"La": 21.4, "Zr": 14.3, "Se": 29.7}}, "ground_state": {"method": "r²SCAN+rVV10", "program": "our DFT code", "energy_above_hull_meV_per_atom": 48, "magnetic_order": "none"}, "run_times": {"this_property": ["Our DFT code, r²SCAN+rVV10 single point with Bader charges (10 atoms, 432 k-points): 19 s on 16 vCPUs (AMD EPYC)."]}}